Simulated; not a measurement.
{"step": "CHNH* → HCN* + H*", "face": "Mo₃Si(110)", "about": "Part of a network of reactions for the thermal atomic layer deposition of Mo3Si on itself. The slab was cut from the crystal at rev-vdW-DF2's lattice (a = 4.891 Å), and is 6.7 Å thick, with its lowest 44% of atoms held and Si outermost. In rev-vdW-DF2 it had the lowest surface energy of 15 endings of 5 low-index faces that aren't polar, each in its smallest cell, at chemical potentials midway between those of the film's equilibria with its two neighbouring solids. In rev-vdW-DF2's tests of this slab with Cl, CO and an adatom, a finer k-mesh than the energies' moved an energy of adsorption by up to 0.008 eV (0.5%), a wider cell (where the site was the same) by 0.005 eV (0.3%), and more held layers by 0.05 eV (3.1%), where the percentages are of those energies' mean size.", "method": "Plane-wave PAW DFT in our DFT code. rev-vdW-DF2 made the structures and vibrations, from starts that learned potentials proposed, and r²SCAN+rVV10, optB88-vdW and RPBE are single points on those structures. optB88-vdW is close kin to rev-vdW-DF2, so their agreement shows little, and RPBE has no dispersion, so it binds large fragments too weakly. A star marks what is adsorbed. Each fragment is alone in its cell on a clean face, where a film that grows is crowded and rough. Energies are electronic, with no zero-point energy unless they say so. The slab is Mo48Si24, with its lowest 32 atoms held, in a cell of 1.35 nm² by 22.5 Å, with a dipole correction. Its k-mesh is 2×2 shifted for structures and 3×3 shifted for energies, which are extrapolated from a Gaussian smearing of 0.2 eV. Each energy had a search for lower electronic states. rev-vdW-DF2's also tested for a magnet, and the other methods have spin only where it found one. Wavenumbers are with the slab held still, so by the reduced mass the stretch of a bond to one of its atoms is too low, by up to about half where that atom is much the lighter. Reactants and products are each at their lowest found, and apart, from runs that aren't among those timed here. Atoms count as bonded within 1.22 times the sum of their covalent radii plus 0.1 Å, and hollows of different stacking aren't told apart.", "search": "The learned potential PET-MAD began 18 scans and 40 guesses with the bonds half made, and refined the lowest, which it also tried at 24 other places. Another learned potential climbed from 32 copies of the lowest tops. DFT tried 4 of the lowest paths, and a lower one may exist. Moves between sites and conformers are taken to be faster than the step. One calculator jumped between all these structures, which is the likely cause of any warning on its trajectory's energy.", "known_errors": ["Against 15 barriers of small molecules on Ru, Rh, Ir and NiAl, derived from measurements (three are those of functionals that match molecular beams, one of them RPBE), the mean absolute error was 0.41 eV (46% of the mean size) in rev-vdW-DF2, 0.50 (55%) in r²SCAN+rVV10, 0.35 (39%) in optB88-vdW and 0.16 (18%) in RPBE. On average rev-vdW-DF2 put the 7 from the gas 0.56 eV (77%) too low, the 5 splittings on the surface 0.29 eV (31%) too low and the 3 recombinations 0.28 eV (22%) too high. In rev-vdW-DF2, 29 differences between them of over 0.2 eV (0.87 on average) were 58% off, and 86% had the right sign. So rev-vdW-DF2 missed our pass mark (0.2 eV and 25%, with differences under 50% off and 85% right in sign). RPBE met it. Trends between faces are barely tested. No measured case had a halogen, a precursor or a large ligand, or was on Mo or a silicide.", "A random 162 steps were searched again on PET-MAD alone, about three times as hard and from another seed. In rev-vdW-DF2 its top was over 0.1 eV lower (about 14% of a typical barrier) in 24, and that much higher in 11. Only 10 of the lower ones were converged saddles that lead to the products, and those were at most 0.5 eV lower.", "As a test of the program alone, VASP made r²SCAN+rVV10 single points on the same structures for 1099 steps of smaller fragments without spin. Its barriers differed from our DFT code's by a mean 0.004 eV (0.6% of their mean size), and by at most 0.03."], "outcome": "The top is a saddle that was converged on DFT's forces, with a negative curvature along its mode. DFT relaxations from its two sides gave the structures before and after it. Those could stop at 0.05 eV/Å, so either may be a shelf and no true minimum.", "top_above_the_reactants_eV": {"rev-vdW-DF2": 1.38, "r²SCAN+rVV10": 1.51, "optB88-vdW": 1.38, "RPBE": 1.39, "range": "0.13 eV, 9% of their mean size (0.13 eV without RPBE)"}, "reaction_energy_eV": {"rev-vdW-DF2": 0.33, "r²SCAN+rVV10": 0.36, "optB88-vdW": 0.38, "RPBE": 0.53, "range": "0.20 eV, 50% of their mean size (0.05 eV without RPBE)", "signs": "agree"}, "rates": {"about": "By transition-state theory, at kT/h over the highest in free energy of the top and the two sides, with no tunnelling, diffusion or count of equivalent paths. Where two fragments meet, a constant is per site, and is to be multiplied by both coverages. The adsorbate's atoms vibrate harmonically on a rigid slab, with imaginary modes and those under 50 cm⁻¹ raised to that, which understates the entropy of what is loosely bound.", "°C": [200, 300, 400], "forward": {"rev-vdW-DF2_zero_point_change_to_the_top_eV": -0.19, "rev-vdW-DF2_prefactor_over_the_top_at_300_°C_per_s": "1.4e+13", "log10_rate_constant_per_s": {"rev-vdW-DF2": [0.4, 2.7, 4.3], "r²SCAN+rVV10": [-1.1, 1.5, 3.3], "optB88-vdW": [0.3, 2.6, 4.3], "RPBE": [0.2, 2.6, 4.2], "range": [1.5, 1.2, 1.0], "range_without_RPBE": [1.5, 1.2, 1.0]}}, "backward": {"rev-vdW-DF2_zero_point_change_to_the_top_eV": -0.08, "rev-vdW-DF2_prefactor_over_the_top_at_300_°C_per_s": "2.2e+13", "log10_rate_constant_per_s": {"rev-vdW-DF2": [2.9, 4.8, 6.1], "r²SCAN+rVV10": [1.8, 3.9, 5.4], "optB88-vdW": [3.3, 5.2, 6.5], "RPBE": [4.9, 6.5, 7.6], "range": [3.1, 2.6, 2.2], "range_without_RPBE": [1.5, 1.3, 1.1]}}}, "in_rev-vdW-DF2": {"apart": {"CHNH*": "C to 1 Mo and 1 Si; N to 1 Mo and 1 Si", "HCN*": "C to 1 Mo and 1 Si; N to 2 Mo and 1 Si", "H*": "H to 3 Mo"}, "along_the_path": {"before": {"eV_against_the_top_on_the_structures_mesh": -1.1, "parting_N3–H4_Å": 1.03, "bonded": "C to 1 Mo and 1 Si; N to 2 Mo"}, "top": {"eV_against_the_top_on_the_structures_mesh": 0.0, "parting_N3–H4_Å": 1.54, "bonded": "C to 1 Mo and 1 Si; N to 2 Mo; H to 1 Si"}, "after": {"eV_against_the_top_on_the_structures_mesh": -0.94, "parting_N3–H4_Å": 2.55, "bonded": "C to 1 Mo and 1 Si; N to 2 Mo and 1 Si; H to 1 Si"}}, "at_the_top": {"bonds_to_the_slab_Å": {"C1–Si(s)": [1.9], "C1–Mo(s)": [2.26], "N3–Mo(s)": [2.06, 2.34], "H4–Si(s)": [1.64]}, "own_bonds_Å": {"C1–H2": 1.1, "C1–N3": 1.36}, "bader_charge_e": -1.58, "bader_charges_e": {"C1": -0.37, "H2": 0.07, "N3": -1.07, "H4": -0.21}, "work_function_eV": {"clean": 4.7, "with_it": 4.58}, "d_band_centre_of_the_bonded_atoms_when_clean_eV": -0.28, "largest_move_of_a_slab_atom_Å": 0.29, "wavenumbers_cm-1": "1263i 225 269 347 418 566 624 708 1128 1154 1447 3021", "structure_Å": "C1 0.00 0.00 1.33; H2 0.26 -0.50 2.27; N3 -1.25 0.48 1.07; H4 -2.55 -0.23 1.45; Mo(s) -0.69 -1.20 -0.45; Si(s) 1.06 0.91 0.04; Mo(s) -1.53 1.70 -0.57; Si(s) -3.33 -0.61 0.06"}}, "run_times": ["a search for a fragment's poses with the learned potential PET-MAD (76 atoms): 128 s on 16 vCPUs (AMD EPYC).", "a search for a step's saddles with the learned potential PET-MAD (76 atoms): 463 s on 16 vCPUs (AMD EPYC).", "rev-vdW-DF2 search for a saddle and its ends in our DFT code, with the learned potential PET-MAD choosing the steps, 2 runs (76 atoms): 803 to 1,401 s each on 16 vCPUs (Intel Xeon).", "rev-vdW-DF2 relaxation of a slab in our DFT code (72 atoms): 31 s on 16 vCPUs (AMD EPYC).", "rev-vdW-DF2 single point on a slab in our DFT code, with a search for lower electronic states, 3 runs (72 to 76 atoms): 19 to 259 s each on 16 vCPUs (AMD EPYC).", "r²SCAN+rVV10 single point on a slab in our DFT code, with a search for lower electronic states, 2 runs (72 to 76 atoms): 95 to 492 s each on 16 vCPUs (AMD EPYC, Intel Xeon).", "optB88-vdW single point on a slab in our DFT code, with a search for lower electronic states, 2 runs (72 to 76 atoms): 30 to 48 s each on 16 vCPUs (AMD EPYC).", "RPBE single point on a slab in our DFT code, with a search for lower electronic states, 2 runs (72 to 76 atoms): 39 to 41 s each on 16 vCPUs (AMD EPYC).", "searches for saddles and their ends with a learned potential, and not DFT (76 atoms): 14 s on one shared H100.", "rev-vdW-DF2 force constants of an adsorbate by finite differences in our DFT code (76 atoms): 440 s on 16 vCPUs (AMD EPYC)."]}